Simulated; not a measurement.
{"formula": "Sr2AgAs2", "space_group": "C2/m", "property": "optical response and colour of a metal", "method": {"name": "r²SCAN+rVV10", "program": "dft", "known_error": "In our tests on 21 metals, its reflectance near 633 nm missed the measured one by 4 percentage points in the median, but by 19 to 28 in copper, TiN and AuAl₂, and in an earlier test by 38 in VN."}, "notes": ["The spectrum is that of independent particles, without local fields or spin–orbit coupling. The free electrons' damping isn't calculated, but taken as 0.1 eV. The transitions between bands are smeared by 0.1 eV, and their lifetimes, which would smooth peaks and dips, are left out.", "A reflectance is a flat surface's at normal incidence, and the colour is that of its mirror reflection in daylight. They and ε are means over polarisations. The film is free-standing and has that mean ε, and the sunlight is AM1.5G. The sphere is far smaller than the wavelength, and a value for a range is a mean over photon energy.", "r²SCAN+rVV10 puts the filled d bands of Ag too high, so any transitions from them begin too low, in a true metal by some tenths of an eV."], "caution": "Some of these results are doubtful; see the notes after them.", "structure": {"cell": {"a": 11.603, "b": 4.43, "c": 11.113, "beta": 112.39}, "sites": [["Sr", "4i", 0.0859, 0, 0.4076], ["Sr", "4i", 0.3063, 0, 0.8504], ["Ag", "4i", 0.4197, 0, 0.1823], ["As", "4i", 0.0522, 0, 0.9208], ["As", "4i", 0.3338, 0, 0.3635]], "relaxed_in": "r²SCAN+rVV10", "starting_structure": "a calculated one from the Alexandria database"}, "values": {"unscreened_plasma_energy_of_free_electrons_eV": null, "polarisation_of_plasmon_and_onset": "none, as they are those of the mean ε", "lowest_plasmon_eV": null, "interband_onset_eV": 0.66, "reflectance_percent": {"450 nm": 40, "550 nm": 41, "633 nm": 38, "650 nm": 38}, "permittivity_at_633_nm": {"ε1": 15, "ε2": 9.0}, "interband_ε2": {"0.5 eV": 0.24, "0.75 eV": 1.4, "1 eV": 1.7, "1.25 eV": 2.1, "1.5 eV": 5.0, "2 eV": 9.4, "3 eV": 12, "5 eV": 7.8}, "colour_CIELAB": {"L*": 70, "a*": -2, "b*": 0, "C*": 2}, "sunlight_absorbed_by_an_opaque_piece_percent": 63, "daylight_through_a_10_nm_film_percent": 31, "width_of_hyperbolic_range_eV": 0.0, "absorption_of_a_small_sphere_in_water_um2_per_um3": {"400 to 700 nm": 10, "700 to 1350 nm": 1.6}, "mean_interband_ε2_from_800_to_2500_nm": 2.1}, "ground_state": {"method": "r²SCAN+rVV10", "program": "dft", "energy_above_hull_meV_per_atom": 87, "magnetic_order": "none"}, "notes_on_the_results": {"notes": ["In this method it is a semimetal, whose few free carriers depend on how the Fermi level is smeared. Their plasma energy comes out about 0.5 eV (0.6 along b, 0.5 at 21° from c and 0.2 at 44° from a), which is too rough to count as a value, and the plasmon gets none either.", "Up to 8 eV, the mean ε₂ of the transitions between bands has a local peak of 15 at 2.5 eV. It first reaches 1 at 0.66 eV.", "At 633 nm, by axis, ε is 10 + 7.5i at 41° from a, 14 + 5.8i along b and 21 + 14i at 19° from c. Depending on the polarisation, the reflectance runs from 34 to 46%, a contrast of 12 points.", "The absorption of a small sphere of it in water has no strong, clear peak between 0.5 and 5 eV, but rises to 58 μm² per μm³ by 5 eV. The sphere's plasmon needs ε₁ near −3.5 and a small ε₂.", "From 3.13 eV to 4.51 eV, ε₁ is negative for one polarisation and positive for another, and that is the widest of several such stretches. But to count as hyperbolic it has to be larger in size than ε₂ in both, and no such range is 0.05 eV wide. Within that stretch it comes nearest at 3.72 eV, where ε is −3.2 + 8.9i at 30° from c and 3.8 + 5.8i at 52° from a.", "The remaining notes are on the crystal's structure and ground state.", "The ground state's bands, in r²SCAN+rVV10, touch or overlap only slightly, and that functional can close a real gap."]}, "run_times": {"this_property": ["r²SCAN+rVV10 single point with independent-particle optics (10 atoms, 240 k-points, 162 bands, k·p interpolation between the k-points): 2.0 min on 16 vCPUs (Intel Xeon)."]}}